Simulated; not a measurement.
{"formula": "SrZn2As2", "space_group": "P-3m1", "property": "point defect", "of": {"defect": "Sr vacancy"}, "method": {"name": "r²SCAN supercell at one k-point, searched from several starting structures in PBEsol, corrected for its size, and set against HSE06's band edges", "program": "VASP 6.6.1, with our DFT code for the band edges and the permittivity, and pydefect 0.10.1 for the correction", "known_error": "This sort of defect wasn't checked systematically, but donors' levels deeper than 0.1 eV were 0.4 eV from measured ones on average, and anion vacancies' 0.6 eV; formation energies were 0.5 eV off for Schottky and Frenkel pairs, nearly all in halides, and a like calculation of neutral oxygen vacancies was 0.8 eV off."}, "notes": ["Charges from +2 to −2 were calculated, in a supercell of 50 atoms whose images lie 10.3 Å apart. There, at one mean-value k-point, away from Γ, VASP relaxed 16 defect structures with PBEsol, and then, with r²SCAN, the best at each charge that the defect held. A relaxation stops, often at its first step in the second functional, once it is predicted to gain under 4 meV more in the first or 8 meV in the second, and that gain is counted. One that runs out of steps may have up to 50 meV left. The size correction (after Kumagai and Oba) uses a static permittivity of 17 to 20 by axis.", "At a charge of 0 or above, the vacancy's holes can bond the anions around it in many ways. So further starting structures brought those anions together, or moved one towards the empty site. The most promising new structures, if any, were also relaxed in r²SCAN, and count where it finds them clearly lower. A still lower one isn't ruled out."], "caution": "Some of these results are doubtful; see the notes after them.", "structure": {"cell": {"a": 4.214, "c": 7.271}, "sites": [["Sr", "1a", 0, 0, 0], ["Zn", "2d", "1/3", "2/3", 0.3713], ["As", "2d", "1/3", "2/3", 0.7278]], "relaxed_in": "r²SCAN", "starting_structure": "a calculated one from the Materials Project"}, "values": {"host_band_gap_eV": 1.14, "stable_charges": [0, -1, -2], "transition_levels": [{"charges": "0/-1", "above_valence_band_eV": 0.01, "below_conduction_band_eV": 1.13, "kind": "shallow acceptor"}, {"charges": "-1/-2", "above_valence_band_eV": 0.06, "below_conduction_band_eV": 1.08, "kind": "shallow acceptor"}], "formation_energy_with_fermi_level_at_valence_band_top_eV": {"0": 1.13, "-1": 1.15, "-2": 1.21}, "formation_energy_with_fermi_level_in_mid_gap_eV": 0.06, "growth_for_these_energies": {"favours_the_defect": "most", "chemical_potentials_from_elements_at_0_K_eV": {"Sr": -3.19}, "in_equilibrium_with": ["solid Zn₃As₂ from the Materials Project", "solid ZnAs₂ from the Materials Project"]}, "opposite_growth": {"chemical_potentials_from_elements_at_0_K_eV": {"Sr": -1.79}, "in_equilibrium_with": ["solid Sr₄Zn₅₁ from the Materials Project", "solid Sr₂ZnAs₂ (structure by analogy)"], "adds_to_formation_energy_eV": 1.4}}, "ground_state": {"method": "r²SCAN", "program": "our DFT code", "energy_above_hull_meV_per_atom": 0, "magnetic_order": "none"}, "notes_on_the_results": {"notes": ["Aligned by the mean electrostatic potential, HSE06's valence-band top lies 0.19 eV below r²SCAN's, and its conduction-band bottom 0.24 eV above r²SCAN's, whose gap is 0.71 eV with the supercell's settings. Unless it is said below, a deep level stays put while those edges move, so its depth changes by that edge's shift.", "The level (0/−1) is shallow: no deeper state of its hole was found by a search that began in PBEsol, and a hydrogen-like model with a calculated band mass of 0.37 free-electron masses binds it by roughly 0.015 eV. The level (−1/−2) is shallow: no deeper state of its hole was found by a search that began in PBEsol, and a hydrogen-like model with a calculated band mass of 0.37 free-electron masses binds it by roughly 0.06 eV.", "At a charge of −2, its 6 nearest As (at first 3.14 Å away) move by under 0.05 Å on average, and its 6 nearest Zn (at first 3.63 Å away) move about 0.05 Å inwards.", "With the Fermi level at the valence-band top, the formation energy is 2.68 eV at a charge of +2 and 2.50 eV at +1. By these runs those charges are never stable, and in a larger cell the defect may not keep them.", "With the Fermi level less than 0.54 eV below the conduction-band bottom its energy is below zero, so it would form until it had pushed the Fermi level back.", "The remaining notes are on the crystal's structure and ground state.", "Learned potentials relaxed some other structures of this formula and put them higher, and DFT didn't calculate them, so one may still be lower.", "At its size, the gap in r²SCAN is typically 20 to 40% too narrow, by our tests, and can be under half the real one."]}, "run_times": {"this_property": ["Our DFT code, r²SCAN single point (5 atoms, 144 k-points): 5 s on 4 vCPUs (Intel Xeon 6975P-C).", "Our DFT code, HSE06 single point with band energies (5 atoms, 196 k-points, bands at 2 k-points): 94 s on 16 vCPUs (AMD EPYC 7R43).", "Our DFT code, r²SCAN single point with band energies (5 atoms, 196 k-points, bands at 4 k-points): 3 s on 4 vCPUs (Intel Xeon 6975P-C).", "Our DFT code, r²SCAN DFPT Γ-point phonons, permittivity and Born charges with their ground state (5 atoms, 375 k-points, further k-points of its own for the field's response): 43 s on 16 vCPUs (AMD EPYC).", "pydefect, finite-size charge corrections, 15 runs: 2 to 4 s each on 4 vCPUs, summing to 37 s.", "Its runs, timed or not, include those on the perfect crystal, and any on an element, but not those behind its hull of competing phases."]}}